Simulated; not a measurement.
{"formula": "MgNbOsGa", "space_group": "F-43m", "property": "Mössbauer parameters", "of": {"nucleus": "189Os"}, "method": {"name": "r²SCAN", "program": "dft", "known_error": "In our tests its isomer shifts missed 5 measured ones by 0.18 mm/s on average, of a range of 5.3."}, "notes": ["The parameters are for atoms at rest. They are calculated with harder PAW data than usual. Velocities are for the γ ray of 36.2 keV.", "The isomer shift is against a source of ¹⁸⁹Ir, from the density at the nucleus by a straight line that is fitted to the measured shifts of 5 sites. So few sites, none of them in an alloy, make the known error itself unsure, and three of them are complex ions, which we calculated in salts of our own choice.", "The values leave out spin–orbit coupling.", "The remaining notes are on the crystal's structure and ground state.", "In an intermetallic compound, boride, carbide or silicide of a transition metal, the gap in r²SCAN can be too wide as well as too narrow."], "values": {"sites": {"Os": {"isomer_shift_mm_per_s": -0.33, "quadrupole_coupling_mm_per_s": 0}}}, "structure": {"cell": {"a": 6.272}, "sites": [["Mg", "4a", 0, 0, 0], ["Nb", "4c", 0.25, 0.25, 0.25], ["Os", "4b", 0.5, 0.5, 0.5], ["Ga", "4d", 0.75, 0.75, 0.75]], "relaxed_in": "r²SCAN", "starting_structure": "a calculated one from the Open Quantum Materials Database"}, "ground_state": {"method": "r²SCAN", "program": "dft", "energy_above_hull_meV_per_atom": 10, "magnetic_order": "none"}, "notes_on_the_results": {"notes": ["By Löwdin's projections, Os's d orbitals hold 7.16 electrons. These counts move charge from anions to cations, so they compare only between sites with like neighbours, and to about 0.03 electron."]}, "run_times": {"this_property": ["r²SCAN single point with electric field gradients (4 atoms, 9×9×9 k-mesh, 800 eV cutoff): 9 s on 4 vCPUs (Intel Xeon).", "r²SCAN single point (4 atoms, 9×9×9 k-mesh): 3 s on 4 vCPUs (Intel Xeon).", "Together these used 48 vCPU-seconds."]}}